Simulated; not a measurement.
{"formula": "Rb2Mg3SnAs4", "space_group": "Cm", "property": "Mössbauer parameters", "of": {"nucleus": "119Sn"}, "method": {"name": "r²SCAN+rVV10", "program": "dft", "known_error": "In our tests its isomer shifts missed 27 measured ones by 0.12 mm/s on average, and its splittings were typically a quarter off, and too large for tin(II)."}, "notes": ["The parameters are for atoms at rest. Velocities are for the γ ray of 23.87 keV. The splitting has the sign of eQVzz, for the excited level's tabulated quadrupole moment Q of −132 mb (Stone, IAEA, INDC(NDS)-0833, 2021).", "The isomer shift is against CaSnO₃ or SnO₂, from the density at the nucleus by a straight line that is fitted to the measured shifts of 27 sites. How well it ranks similar crystals hasn't been tested.", "Spin–orbit coupling is left out, which can move the gradients at and beside Sn. In our tests it moved some heavy elements' by next to nothing, and Bi's in Bi₂Se₃ by over half.", "Where the asymmetry is near 1, the signs and Vzz's axis say little."], "caution": "The crystal's structure or ground state is in some doubt; see the notes after the results.", "structure": {"cell": {"a": 18.457, "b": 4.397, "c": 7.634, "beta": 114.41}, "sites": [["Rb", "2a", 0, 0, 0], ["Rb", "2a", 0.4961, 0, 0.4916], ["Mg", "2a", 0.1791, 0, 0.5224], ["Mg", "2a", 0.293, 0, 0.9707], ["Mg", "2a", 0.6771, 0, 0.9968], ["Sn", "2a", 0.8017, 0, 0.4521], ["As", "2a", 0.1357, 0, 0.8017], ["As", "2a", 0.3503, 0, 0.6848], ["As", "2a", 0.6459, 0, 0.3092], ["As", "2a", 0.8503, 0, 0.1758]], "relaxed_in": "r²SCAN+rVV10", "starting_structure": "a calculated one, made by putting other elements into a structure from the Materials Project or the Crystallography Open Database and relaxing it with the learned potential PET-OMat"}, "values": {"sites": {"Sn": {"isomer_shift_mm_per_s": 1.73, "quadrupole_splitting_mm_per_s": 0.76, "Vzz_1e21_V_per_m2": -8.02, "asymmetry": 0.94, "Vzz_axis": "at 38° to its shortest bond (to As)"}}}, "ground_state": {"method": "r²SCAN+rVV10", "program": "dft", "energy_above_hull_meV_per_atom": 0, "magnetic_order": "none"}, "notes_on_the_results": {"notes": ["By Löwdin's projections, Sn's valence shell holds 1.32 s and 2.33 p electrons, of which the p orbital along the axis of Vzz holds 0.80 electrons, and the two across it 0.77 each on average. These counts move charge from anions to cations, so they compare only between sites with like neighbours, and to about 0.03 electron. In our tests an imbalance of under 0.2 electron followed the gradient poorly. In a few test crystals an s electron was worth about +3.6 mm/s of shift, and a p electron −0.4.", "The remaining notes are on the crystal's structure and ground state.", "The ground state's bands, in r²SCAN+rVV10, touch or overlap only slightly, and that functional can close a real gap."]}, "run_times": {"this_property": ["r²SCAN+rVV10 single point with electric field gradients, 2 runs (10 atoms): 29 s (800 k-points) and 79 s (1,536 k-points) on 16 vCPUs.", "r²SCAN+rVV10 single point (10 atoms, 405 k-points): 46 s on 16 vCPUs (Intel Xeon).", "Together these used 41 vCPU-minutes."]}}